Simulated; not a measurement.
{"film": "amorphous Ga–Zn oxide (Ga:Zn = 1:2)", "defect": "an oxygen vacancy", "method": "Plane-wave PAW DFT in VASP 6.6.1, with the potentials In_d, Ga_d_GW, Zn, O and H, at 450 eV, in a periodic amorphous cell of about 72 metal atoms, made self-consistent at the one k-point (¼, ¼, ¼). Each run begins with a rough one in PBEsol, which in a charged cell gives a BRMIX warning, as it starts from neutral atoms. Every run is a single point at a structure that r²SCAN relaxed in our DFT code, in a cell that a learned potential had quenched. A defect's structure is a minimum from a search about one site. It needn't be the lowest there, nor its charge the stable one. The cell has one defect for about 100 O, and a uniform background cancels any charge. Its O are matched to the perfect film's by the least movement, which also names any vacant site, and a distance from the defect is from the nearest of that site and its H. r²SCAN and LAK are meta-GGAs, and HSE06 is a screened hybrid. A quadrupole coupling, as NMR sees it, is C_Q = eQV_zz/h, where V_zz is the largest principal value in size of the electric field gradient at the nucleus, with the atoms at rest and no spin. η is that tensor's asymmetry, from 0 to 1, and near 1 the sign of C_Q means little. Q is 2.85783 for ²H, −25.58 for ¹⁷O, 772 for ¹¹⁵In, 107 for ⁷¹Ga and 122 for ⁶⁷Zn, in mb (Pyykkö, Mol. Phys. 116, 1328, 2018), the last good to 8%. The cores are frozen, so their polarisation is left out. The atoms described are any H, any hydroxyl's O, the nearest metal to any H on metal and, where electrons are trapped, the nearby metal or pair of metals whose spheres gain most s electrons in r²SCAN. Beside an H, those must also match the metals that hold the electrons in our DFT code. If that leaves no O or no metal, the most changed one is added, which is that within 4 Å whose 1s level the defect moves most, up or down. In, Ga and Zn count as bonded to O within 2.65, 2.35 and 2.5 Å, and to H within 2.45, 2.2 and 2.25, and H to O within 1.3.", "film's_making": "The film is modelled by 7 cubic, periodic and stoichiometric cells of 156 atoms, with no surface and no hydrogen of their own. A learned potential cooled each from a melt, at 30 K/ps from 1,900 to 700 K, at no pressure. Most compositions were cooled more slowly, but those like this one then tend to crystallise. 1 more of this film's cells was dropped for beginning to crystallise. r²SCAN relaxed the cells to zero pressure, though a cube keeps a shear stress of about 1 GPa, and aged them: it put a vacancy (neutral, and +2) or a proton at each O, or a hydride beside each metal atom, relaxed, undid that and relaxed again, and kept any form that was over 0.04 eV lower with no O–O or metal–metal bond. A wider search can still find lower ones. A sputtered or ALD film isn't made so, and its structure may differ.", "known_errors": "Against PySCF's r²SCAN with all electrons in 11 small molecules, the gradients at In, Ga and Zn were on average 10 to 12% too small with the usual potentials, and 2 to 4% with semicore ones, which free the next s and p shells. With either they were about 4% too small at O, and 3% too large at H. In four cells of amorphous InGaZnO₄, semicore potentials raised In's by 10%, Ga's by 9% and Zn's by 4%. No value here is corrected for that. In five defects' cells with the usual potentials, a cutoff of 600 eV or four k-points moved an element's in r²SCAN by under 1% on average. No larger cell was tried, and no second code has repeated a film.", "lab_check": "Against seven measured couplings of Zn, Ga and O in crystalline oxides and hydroxides, r²SCAN's median miss was 20%, which misses our bar of 15%, LAK's 20% and HSE06's 18%. r²SCAN's were 20 to 26% too small at three Ga, 43% at the one Zn, and up to 17% too large at three O. With semicore potentials, which we tried afterwards, its median miss was 18%. We found none at In or H, or in a film.", "series": "Quadrupole couplings: oxygen vacancies in amorphous Ga–Zn oxide (Ga:Zn = 1:2)", "cell": {"name": "cell 1, site 123", "atoms_with_no_defect": "Ga24 Zn48 O84", "side_Å": 12.56, "film's_density_g/cm³": 5.14}, "charge": "+2", "metals_about_the_vacant_site_in_the_perfect_film": "GaZn3", "atoms_within_4_Å_of_the_defect_or_described_below,_by_their_numbers_in_this_cell,_xyz_in_Å": "the vacant site: 0.00 0.00 0.00; Ga 15: 0.55 -1.51 1.34; O 93: -0.81 -0.41 2.01; Zn 33: -1.48 -0.50 -1.59; Zn 59: -0.40 1.40 1.86; O 94: 0.07 -0.23 -2.50; O 116: 2.20 -0.65 1.22; O 84: 0.82 -2.74 -0.05; Zn 66: 2.96 0.83 0.19; O 133: -3.04 -0.10 -0.69; Zn 42: 1.10 1.36 -2.60; O 115: 2.22 1.98 -1.10; O 128: -2.22 2.06 1.41; O 86: 0.87 2.68 1.91; O 77: -1.58 -2.72 -1.66; Zn 30: -3.31 -1.34 0.80; Ga 23: 0.18 -3.38 -1.65; O 103: -2.16 -2.82 1.29; O 131: 0.47 -2.70 2.75", "about_this_form": ["A wider search in r²SCAN has since found a lower form at this site and charge."], "nuclei": [{"nucleus": "¹⁷O of atom 93", "is": "the most changed O within 4 Å", "neighbours_(and_how_many_O_each_metal_has)": "Zn at 1.86 Å (3 O), Ga at 1.87 Å (4 O), Ga at 1.97 Å (4 O)", "from_the_defect_Å": 2.21, "in_the_perfect_film": "Ga at 1.86 Å (4 O), Zn at 1.95 Å (4 O), Ga at 2.12 Å (5 O), Zn at 2.15 Å (4 O)", "moved_from_there_Å": 0.46, "in_the_perfect_film_in_r²SCAN": {"C_Q_MHz": -2.05, "η": 0.9}, "C_Q_MHz": {"r²SCAN": 5.07, "LAK": 4.8, "HSE06": 5.23}, "η": {"r²SCAN": 0.94, "LAK": 0.99, "HSE06": 0.94}}, {"nucleus": "⁶⁷Zn of atom 33", "is": "the most changed metal within 4 Å", "neighbours": "O at 1.82, 1.84 and 2.23 Å; nearest metal Zn at 3.05 Å", "from_the_defect_Å": 2.23, "in_the_perfect_film": "O at 1.89, 1.93, 1.96 and 2.45 Å; nearest metal Zn at 3.13 Å", "moved_from_there_Å": 0.3, "in_the_perfect_film_in_r²SCAN": {"C_Q_MHz": 36.8, "η": 0.74}, "C_Q_MHz": {"r²SCAN": -50.8, "LAK": -50.5, "HSE06": -54.5}, "η": {"r²SCAN": 0.64, "LAK": 0.66, "HSE06": 0.59}}], "other_atoms_within_4_Å": {"columns": "the atom (and its neighbours), its distance from the defect in Å, C_Q in MHz in the perfect film in r²SCAN, the same here in r²SCAN, LAK and HSE06, and η here in r²SCAN", "rows": ["Ga 15 (4 O, was 5 O) 2.09 -23.6 18.4 18.3 18.9 0.56", "Zn 59 (3 O, was 4 O) 2.36 24.8 52.5 53.2 53.6 0.69", "O 94 (Zn3) 2.51 5.02 4.59 4.15 4.79 0.78", "O 116 (GaZn3) 2.60 1.74 -3.22 -2.98 -3.39 0.29", "O 84 (Ga2Zn) 2.86 4.68 5.61 5.25 5.79 0.79", "Zn 66 (4 O) 3.08 -35.0 -24.3 -24.6 -25.4 0.67", "O 133 (Zn4) 3.12 3.28 3.28 3.12 3.36 0.47", "Zn 42 (4 O) 3.14 -24.7 -20.0 -20.2 -21.2 0.93", "O 115 (Zn4) 3.17 2.12 2.09 1.89 2.19 0.34", "O 128 (Zn4) 3.34 3.07 3.42 3.29 3.51 0.60", "O 86 (Zn3, was Zn4) 3.41 5.02 -3.73 -3.53 -3.81 0.96", "O 77 (Ga2Zn2) 3.55 -2.22 -2.11 -2.06 -2.19 0.52", "Zn 30 (4 O) 3.66 23.4 39.9 40.7 40.4 0.13", "Ga 23 (4 O) 3.77 20.9 21.1 20.9 21.7 0.44", "O 103 (GaZn2) 3.78 4.29 -4.73 -4.41 -4.91 0.97", "O 131 (Ga2Zn2) 3.88 4.31 4.19 3.99 4.33 0.42"]}, "run_times": ["r²SCAN ground state, with core levels and field gradients, in VASP, 2 runs (155 to 156 atoms): 421 to 458 s each on 16 vCPUs (AMD EPYC, Intel Xeon).", "LAK ground state, with core levels and field gradients, in VASP (155 atoms): 427 s on 16 vCPUs (Intel Xeon).", "HSE06 ground state, with core levels and field gradients, in VASP (155 atoms): 2,463 s on 16 vCPUs (Intel Xeon)."]}